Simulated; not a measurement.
{"formula": "GdVO3", "space_group": "P-1", "property": "Mössbauer parameters", "of": {"nucleus": "155Gd"}, "method": {"name": "r²SCAN", "program": "dft", "known_error": "In our tests its isomer shifts missed 17 measured ones by 0.02 mm/s on average, of a range of 0.7."}, "notes": ["The parameters are for atoms at rest. Velocities are for the γ ray of 86.5 keV. They are calculated without the U, on the structure and in the magnetic order that r²SCAN+U gave. The coupling is eQVzz, for the ground level's tabulated quadrupole moment Q of +1270 mb (Stone, IAEA, INDC(NDS)-0833, 2021).", "The isomer shift is against a source in SmPd₃, from the density at the nucleus by a straight line that is fitted to the measured shifts of 17 sites. Thirteen of those sites are in closely related silicides, and none is in an oxide. In our tests on three metals, Vzz was 0.4 to 1.6 times the measured one.", "Spin–orbit coupling is left out, which can move the gradients at and beside Gd. In our tests it moved some heavy elements' by next to nothing, and Bi's in Bi₂Se₃ by over half.", "The gradients are those of the magnetic state, whose order, uneven filling of the orbitals or slight distortion can give a site a gradient or an asymmetry that the structure's symmetry forbids.", "The remaining notes are on the crystal's structure and ground state.", "In our tests on oxides, the gap in r²SCAN with a U missed measured ones by 0.5 eV on average, and was about as often too wide as too narrow.", "r²SCAN+U can choose the wrong magnetic order, or give one to a crystal that really has none.", "With a U, an order of the d orbitals can distort a crystal far more than it really does."], "caution": "The crystal's structure or ground state is in some doubt; see the notes after the results.", "structure": {"cell": {"a": 5.391, "b": 5.445, "c": 5.753, "alpha": 117.46, "beta": 90.48, "gamma": 118.72}, "sites": [["Gd", "2i", 0.135, 0.2639, 0.3966], ["V", "2i", 0.338, 0.6882, 0.0302], ["O", "2i", 0.0626, 0.7679, 0.2317], ["O", "2i", 0.2886, 0.814, 0.768], ["O", "2i", 0.466, 0.5248, 0.2322]], "relaxed_in": "r²SCAN+U (U = 1 eV on V)", "starting_structure": "a calculated one from the Open Quantum Materials Database"}, "values": {"sites": {"Gd": {"isomer_shift_mm_per_s": 0.48, "quadrupole_coupling_mm_per_s": 5.48, "Vzz_1e21_V_per_m2": 12.4, "asymmetry": 0.15, "Vzz_axis": "at 66° to its shortest bond (to O)"}}}, "ground_state": {"method": "r²SCAN+U", "program": "dft", "energy_above_hull_meV_per_atom": 163, "magnetic_order": "ferrimagnetic", "kind_of_order_is_decided_in_this_method": false}, "notes_on_the_results": {"notes": ["No hyperfine field is given, since in our tests at Eu and Gd its contact part was 3 to 8 times the whole measured field.", "The remaining notes are on the crystal's structure and ground state.", "The crystal's relaxation began in space group R-3 with 10 atoms in the primitive cell, and didn't keep that symmetry.", "The crystal lies 163 meV per atom above another structure of this formula, one from the Materials Project in space group Pnma.", "The magnetic order is undecided, since the lowest states are too close to rank with confidence.", "The gap depends on the order: in r²SCAN+U and on the same k-points, another state, with opposed spins and no net moment, has a gap that is 0.20 eV wider.", "The electrons with a U may settle in several states, and this is the lowest that a search found in this cell."]}, "run_times": {"this_property": ["r²SCAN single point, 2 runs (20 atoms, spin-polarised): 14 s (36 k-points) and 66 s (150 k-points) on 16 vCPUs (AMD EPYC).", "r²SCAN single point with electric field gradients (20 atoms, 150 k-points, spin-polarised): 38 s on 16 vCPUs (AMD EPYC).", "Together these used 31 vCPU-minutes."]}}